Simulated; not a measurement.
{"formula": "MgInAlO4", "space_group": "P4_122", "property": "relaxed structure and formation energy", "method": {"name": "r²SCAN", "program": "dft", "known_error": "On oxides and halides in our tests, it missed measured formation enthalpies by 0.07 eV per atom and volumes by 1% on average. Its competing phases and elements may have used any of our builds. Put on one zero, their energies agreed within 0.13 meV per atom in nine of ten, but about one magnetic run in fifty ended in another state."}, "notes": ["A learned potential took the relaxation's first steps, and DFT finished it. No distortion of lower symmetry was looked for, except any that an order of spins or orbitals brings, so the crystal may be unstable against one.", "The hull is built from a list of measured and predicted phases of these elements, in the same method. Most of those were relaxed by a learned potential and then loosely by DFT, which in a few left the potential's cell as it was.", "A label such as O1 counts that element's sites, in the structure's order.", "Our list of phases has no other structure of this formula, so none was compared.", "The gap in r²SCAN is typically 20 to 30% too narrow, by our tests."], "structure": {"cell": {"a": 6.01, "c": 8.382}, "sites": [["Mg", "4a", 0, 0.2541, 0], ["In", "4c", 0.2503, 0.2503, 0.375], ["Al", "4b", 0.5, 0.2535, 0], ["O", "8d", 0.039, 0.2668, 0.7528], ["O", "8d", 0.2671, 0.4764, 0.9782]], "relaxed_in": "r²SCAN", "before_relaxation": {"source": "a calculated one from the Open Quantum Materials Database", "space_group": "P4_122", "cell": {"a": 6.006, "c": 8.394}, "sites": [["Mg", "4a", 0, 0.2537, 0], ["In", "4c", 0.2498, 0.2498, 0.375], ["Al", "4b", 0.5, 0.2531, 0], ["O", "8d", 0.039, 0.2657, 0.7543], ["O", "8d", 0.2661, 0.4757, 0.9784]]}}, "values": {"formation_energy_eV_per_atom": -2.687, "energy_above_hull_meV_per_atom": 26, "cohesive_energy_eV_per_atom": 5.41, "band_gap_eV": 3.13, "gap_is_direct": false, "least_direct_gap_eV": 3.14, "density_g_per_cm3": 5.05, "volume_Å3_per_atom": 10.81, "magnetic_order": "none", "dimensions_of_bonding": 3, "is_polar": false, "nearest_neighbours_Å": {"Al–O": 1.9, "In–O": 2.04, "Mg–O": 2.06}, "neighbours": {"Mg": "6 O (2 at 2.06, 2 at 2.09 and 2 at 2.10 Å) [MgO₆ octahedron, angles 79 to 102°]", "In": "4 O (2 at 2.04 and 2 at 2.05 Å) [InO₄ tetrahedron]", "Al": "6 O (2 at 1.90, 2 at 1.92 and 2 at 1.95 Å) [AlO₆ octahedron, angles 80 to 97°]", "O1": "1 Al at 1.90 Å, 1 In at 2.04 Å and 2 Mg at 2.06 and 2.09 Å", "O2": "2 Al at 1.92 and 1.95 Å, 1 In at 2.05 Å and 1 Mg at 2.10 Å"}, "shortest_distances_of_other_pairs_Å": {"Al–Al": 2.96, "Mg–Al": 2.98, "Mg–Mg": 3.01, "In–Al": 3.48, "Mg–In": 3.48, "In–In": 3.66}, "lowest_mixture_of_other_formulas": [{"formula": "MgAl2O4", "space_group": "Fd-3m", "share_of_atoms": 0.5, "formation_energy_eV_per_atom": -3.254, "structure_is_from": "the Materials Project"}, {"formula": "In2O3", "space_group": "Ia-3", "share_of_atoms": 0.357, "formation_energy_eV_per_atom": -1.851, "structure_is_from": "the Materials Project"}, {"formula": "MgO", "space_group": "Fm-3m", "share_of_atoms": 0.143, "formation_energy_eV_per_atom": -2.973, "structure_is_from": "the Materials Project"}], "energy_above_that_mixture_meV_per_atom": 26}, "notes_on_the_results": {"notes": ["Through its 6 O, Mg shares edges with 2 Mg and 4 Al, and corners with 6 In. Through its 4 O, In shares corners with 6 Mg and 6 Al. Through its 6 O, Al shares edges with 4 Mg and 2 Al, and corners with 6 In.", "The formation energy is relative to hcp Mg, tetragonal In, fcc Al and O₂ molecules.", "No moments survive from a start with parallel spins.", "The band gap is indirect, from a point near k = (0.24, 0, 0) to Γ. At their nearest, the two edges' k-points lie 0.25 Å⁻¹ apart. The least direct gap lies at Γ. Here k is in the reciprocal axes of the conventional cell."]}, "run_times": {"relaxation_and_ground_state": ["The learned potential PET-MAD, first guess at the structure, which DFT may not use (28 atoms): 24 s on 4 vCPUs (AMD EPYC).", "r²SCAN single point, 2 runs (28 atoms): 18 s (36 k-points, spin-polarised) and 28 s (150 k-points) on 4 vCPUs (AMD EPYC).", "r²SCAN relaxation (28 atoms, 36 k-points, 4 steps): 10 s on 16 vCPUs (AMD EPYC).", "r²SCAN single point with band energies (28 atoms, 36 k-points, bands at 65 k-points): 19 s on 16 vCPUs (AMD EPYC).", "r²SCAN single point with band energies (28 atoms, 36 k-points, bands at 17 k-points): 25 s on 4 vCPUs (AMD EPYC).", "Together these used 14 vCPU-minutes."]}}